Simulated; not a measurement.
{"formula": "K6Si2O7", "space_group": "P2_1/c", "property": "lattice thermal conductivity", "of": {"temperature_K": 300}, "method": {"name": "the phonons' Boltzmann equation with three-phonon, four-phonon and isotope scattering, and wave-like tunnelling between branches, on forces from r²SCAN", "program": "The DFT code, and phono3py 4.13, with our own scripts for the force constants, the four-phonon rates and the isotopes' scattering", "known_error": "In our test of r²SCAN near 300 K on 7 crystals with such strongly damped phonons, it was typically a factor of 1.4 from the measured value, and mostly too low. Our first tests had four-phonon rates from the quartic constants alone. With this record's method, on r²SCAN's or r²SCAN+rVV10's forces from the DFT code, 68 crystals' conductivities near 300 K lay a median of 12% above their measured values, and missed them by a factor of 1.3 on average. Most of those have no molecular ion."}, "notes": ["The conductivity is a mean over directions, for the perfect lattice as it is at 0 K, whether or not that survives to this temperature.", "The force constants were fitted to the forces in 70 randomly displaced supercells, with Born charges found by perturbation theory with r²SCAN.", "The strongest bonds set the cubic forces' share, which says little of a loosely held atom.", "The carriers' medians are weighted by the heat that each mode carries, and that of the free path needn't be the product of the other two. These medians follow whichever modes still carry the heat, so more scattering can raise them.", "Branches are counted from the lowest at each wavevector.", "The phonons' mesh has 175 wavevectors, and a listed mode's share of the heat is that of all its equivalent wavevectors together. The modes nearest Γ also stand for the longer waves that the mesh misses, so their shares, and those of the lowest frequencies, depend on the mesh.", "Tunnelling between branches is in the conductivity, and is left out of the shares of the heat and of the medians.", "An element's sites are numbered in the order in which the structure lists them.", "Wavevectors q are in the reciprocal axes of the conventional cell.", "The remaining notes are on the crystal's structure and ground state.", "The gap in r²SCAN is typically 20 to 30% too narrow, by our tests."], "caution": "Some of these results are doubtful; see the notes after them.", "values": {"conductivity_W_per_m_K": 1.1, "conductivity_by_axis_W_per_m_K": {"a": 1.1, "b": 1.1, "c": 0.98}, "principal_conductivities_W_per_m_K": [0.96, 1.1, 1.1], "isotopically_pure_conductivity_W_per_m_K": 1.1, "conductivity_in_100_nm_grains_W_per_m_K": 0.98, "conductivity_by_axis_within_one_100_nm_grain_W_per_m_K": {"a": 0.98, "b": 1.0, "c": 0.91}, "frequency_below_which_heat_is_carried_in_100_nm_grains_cm-1": {"50%": 52, "90%": 203}, "percent_of_heat_by_the_lowest_three_branches_in_100_nm_grains": 45, "lattice_thermal_diffusivity_mm2_per_s": 0.55, "isochoric_heat_capacity_MJ_per_m3_K": 1.93, "heat_carriers": {"median_free_path_nm": 7.0, "median_speed_km_per_s": 2.6, "median_lifetime_ps": 2.6, "percent_of_heat_capacity_that_carries_half_the_heat": 0.56}, "frequency_below_which_heat_is_carried_cm-1": {"50%": 47, "90%": 183}, "percent_of_heat_by_frequency_cm-1": {"0 to 50": 53, "50 to 100": 25, "100 to 150": 8, "150 to 200": 4, "200 to 250": 3, "250 to 300": 0, "300 to 350": 1, "350 to 400": 0, "over 400": 5}, "percent_of_heat_by_branch": {"1": 20, "2": 20, "3": 8, "4": 21, "5": 2, "6": 2, "7 to 90": 27}, "modes_that_carry_the_most_heat": [{"branch": 4, "at": "q = (0, 1/5, 0)", "equivalent_wavevectors": 2, "frequency_cm-1": 42, "speed_km_per_s": 5.3, "lifetime_ps": 7.1, "percent_of_heat": 5.7}, {"branch": 1, "at": "q = (0, 1/5, 0)", "equivalent_wavevectors": 2, "frequency_cm-1": 23, "speed_km_per_s": 3.0, "lifetime_ps": 20, "percent_of_heat": 5.1}, {"branch": 4, "at": "q = (1/7, 0, −1/5)", "equivalent_wavevectors": 2, "frequency_cm-1": 40, "speed_km_per_s": 5.0, "lifetime_ps": 5.4, "percent_of_heat": 3.7}, {"branch": 4, "at": "q = (1/7, 1/5, −1/5)", "equivalent_wavevectors": 4, "frequency_cm-1": 57, "speed_km_per_s": 4.6, "lifetime_ps": 3.3, "percent_of_heat": 3.3}, {"branch": 4, "at": "q = (1/7, 0, 0)", "equivalent_wavevectors": 2, "frequency_cm-1": 47, "speed_km_per_s": 5.0, "lifetime_ps": 4.0, "percent_of_heat": 2.8}, {"branch": 2, "at": "q = (1/7, 0, −1/5)", "equivalent_wavevectors": 2, "frequency_cm-1": 23, "speed_km_per_s": 2.9, "lifetime_ps": 12, "percent_of_heat": 2.8}, {"branch": 1, "at": "q = (0, 0, 1/5)", "equivalent_wavevectors": 2, "frequency_cm-1": 22, "speed_km_per_s": 2.9, "lifetime_ps": 11, "percent_of_heat": 2.6}, {"branch": 3, "at": "q = (0, 0, 1/5)", "equivalent_wavevectors": 2, "frequency_cm-1": 36, "speed_km_per_s": 4.5, "lifetime_ps": 4.7, "percent_of_heat": 2.5}], "heat_capacity_weighted_anharmonic_linewidth_percent_of_frequency": 5.5, "cubic_forces_at_classical_thermal_displacements_percent_of_harmonic": 18, "four_phonon_percent_of_heat_carrying_phonons_scattering": 15, "tunnelling_percent_of_conductivity": 43}, "structure": {"cell": {"a": 6.436, "b": 8.87, "c": 10.855, "beta": 124.88}, "sites": [["K", "4e", 0.1028, 0.2179, 0.2224], ["K", "4e", 0.2931, 0.5262, 0.0454], ["K", "4e", 0.4708, 0.149, 0.0857], ["Si", "4e", 0.174, 0.636, 0.6263], ["O", "2a", 0, 0, 0], ["O", "4e", 0.0054, 0.2147, 0.4346], ["O", "4e", 0.2391, 0.5818, 0.7878], ["O", "4e", 0.4279, 0.6589, 0.6287]], "relaxed_in": "r²SCAN", "starting_structure": "a measured one from the Crystallography Open Database"}, "ground_state": {"method": "r²SCAN", "program": "dft", "energy_above_hull_meV_per_atom": 0, "magnetic_order": "none"}, "notes_on_the_results": {"notes": ["The isotopes' scattering is by Tamura's formula, with each atom's density of modes from our own sum over 11,111 wavevectors, in place of phono3py's widths.", "The four-phonon rates are our own sum of the golden rule. Beside the quartic constants, their amplitude has the cubic ones in second order, which cancel much of the quartic term where stiff bonds swing.", "Resonances, which the three-phonon rates already count, are subtracted from the four-phonon ones, and a rate that then falls below zero is set to zero.", "The direction of the lowest principal value lies 10° from the normal to a and b.", "The conductivity would be 11% higher without four-phonon scattering, and unchanged in the relaxation-time approximation.", "Our own correction for the longest sound waves, which phono3py's mesh samples poorly, gives 11% of the conductivity.", "The grains' walls are taken to scatter every phonon. The conductivity in grains includes 0.45 W/(m K) of tunnelling, which was calculated again with the walls' scattering added to the modes' widths. The values by axis within one grain include tunnelling.", "Tunnelling isn't calculated again for the mean values without four-phonon scattering and with one isotope of each element, but is held at 0.45 W/(m K).", "By the fitted force constants, the lowest optical mode at Γ is 38 cm⁻¹, with 52% of its kinetic energy on O (23% on O4 and 18% on O1) and 47% on K (25% on K3 and 17% on K1); and the lowest mode of the waves that double the cell, at q = (0, 1/2, 1/2), is 43 cm⁻¹, with 50% of its kinetic energy on K (26% on K3 and 18% on K1) and 44% on O (21% on O4 and 15% on O1). Under 40 cm⁻¹ the fit can be off by tens of cm⁻¹, and can hide a weak instability. A mode can be low because its atoms are heavy, so these shares needn't show which atom is held most loosely.", "At 300 K its phonons are strongly damped. Heat then also shifts their frequencies, which is left out, and can change the value by a third or more.", "A separate calculation of its harmonic spectrum, by frozen waves, found no imaginary mode at its own wavevectors."]}, "run_times": {"this_property": ["Drawing of randomly displaced supercells: 4 s on 4 vCPUs (AMD EPYC).", "r²SCAN single point, 74 runs: from 7 s (90 atoms, 2 k-points) to 41 s (150 atoms, 4 k-points) on 16 vCPUs, summing to 26 min.", "r²SCAN DFPT permittivity and Born charges with their ground state (30 atoms, 24 k-points, further k-points of its own for the field's response): 2.4 min on 4 vCPUs (Intel Xeon Platinum 8259CL).", "phono3py and our own script, phonon Boltzmann transport with three-phonon scattering and randomly sampled four-phonon processes, after a fit of force constants to given forces (30 atoms, 175 three-phonon q-points): 15 min on 16 vCPUs (AMD EPYC).", "Together these used 11 vCPU-hours."]}}